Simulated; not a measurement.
{"step": "Ti(N(CH3)2)2Cl2* → Ti(N(CH3)2)2Cl* + Cl*", "covered_by": "Cl*, 12 in the cell, or 8.6 a nm²", "face": "Al₃Ti(110)", "about": "Part of a network of reactions for the thermal atomic layer deposition of Al3Ti on itself. The slab was cut from the crystal at rev-vdW-DF2's lattice (a = 3.833, c = 8.610 Å), and is 8.1 Å thick, with its lowest 57% of atoms held and Al outermost. In rev-vdW-DF2 it had the lowest surface energy of 23 endings of 9 low-index faces that aren't polar, each in its smallest cell, at chemical potentials midway between those of the film's equilibria with its two neighbouring solids. In rev-vdW-DF2's tests of this slab with Cl, CO and an adatom, a finer k-mesh than the energies' moved an energy of adsorption by up to 0.03 eV (1.9%), a wider cell (where the site was the same) by 0.007 eV (0.5%), and more held layers by 0.07 eV (4.5%), where the percentages are of those energies' mean size.", "method": "Plane-wave PAW DFT in our DFT code. rev-vdW-DF2 made the structures and vibrations, from starts that learned potentials proposed, and r²SCAN+rVV10, optB88-vdW and RPBE are single points on those structures. optB88-vdW is close kin to rev-vdW-DF2, so their agreement shows little. RPBE has no dispersion, so it binds large fragments too weakly, to the slab and to each other. A star marks what is adsorbed. Energies are electronic, with no zero-point energy unless they say so. PET-MAD ran with D3 dispersion. The slab is Al66Ti18, with its lowest 48 atoms held, in a cell of 1.40 nm² by 30 Å, with a dipole correction. Its k-mesh is 2×2 shifted for structures and 3×3 shifted for energies, which are extrapolated from a Gaussian smearing of 0.2 eV. Each energy had a search for lower electronic states. rev-vdW-DF2's also tested for a magnet, and the other methods have spin only where it found one. In a bond or a structure the slab's atoms are marked (s) and the layer's (l), and z is from the slab's highest atom under the layer alone. Atoms count as bonded within 1.22 times the sum of their covalent radii plus 0.1 Å, and hollows of different stacking aren't told apart. Wavenumbers are with the slab held still, so by the reduced mass the stretch of a bond to one of its atoms is too low, by up to about half where that atom is much the lighter. The layer is held still too, so the stretch of a heavy atom's bond to one of its light atoms can be several times too low. The layer's copies are spectators, and whatever the equation names is added to them. Every structure has that same count, which stay whole on the slab but are arranged anew, and its energy is taken against the layer alone, as its own search arranged it, which needn't be the lowest way. What is added can squeeze the spectators into the rest of a small cell, which can cost more than on a wide face at this coverage. Only a metal atom that is added, bare or in a complex, may bond to spectators, and not if one of its ligands is their like. Any other bond to one counts as another species, and so as another step. Whether such a layer would form, or last at a process's temperature, isn't tested here. Each reactant and product is at its lowest found, in a cell of its own with the whole layer. But Ti(N(CH3)2)2Cl2* was sought by landing the free molecule, so a lower form may lie behind a barrier. A path may pass through such a form, and the values still count from the given one.", "the_layer_alone_in_rev-vdW-DF2": {"copies_by_their_bonds": {"Cl to 2 Al": 8, "Cl to 2 Al and 1 Ti": 3, "Cl to 1 Al": 1}, "it_rebuilds_the_face": "It moves atoms of the slab by up to about 1.6 Å."}, "search": "The learned potential PET-MAD began 36 scans and 80 guesses with the bonds half made, tried tops in 64 further arrangements of the spectators, and refined the lowest. DFT tried 2 of its lowest paths, and a lower one may exist. Moves between sites, of the spectators too, are taken to be faster than the step.", "known_errors": ["Against 15 barriers of small molecules on Ru, Rh, Ir and NiAl, derived from measurements (three are those of functionals that match molecular beams, one of them RPBE), the mean absolute error was 0.41 eV (46% of the mean size) in rev-vdW-DF2, 0.50 (55%) in r²SCAN+rVV10, 0.35 (39%) in optB88-vdW and 0.16 (18%) in RPBE. On average rev-vdW-DF2 put the 7 from the gas 0.56 eV (77%) too low, the 5 splittings on the surface 0.29 eV (31%) too low and the 3 recombinations 0.28 eV (22%) too high. In rev-vdW-DF2, 29 differences between them of over 0.2 eV (0.87 on average) were 58% off, and 86% had the right sign. So rev-vdW-DF2 missed our pass mark (0.2 eV and 25%, with differences under 50% off and 85% right in sign). RPBE met it. Trends between faces are barely tested. No measured case had a halogen, a precursor or a large ligand, or was on Mo or a silicide.", "In all 26 whole reactions that were checked against tabulated enthalpies (of metal halides, carbonyls and RuO₄), all four methods put the way from the gaseous precursor to the film too far uphill, by a mean 1.6 to 1.9 eV a molecule (47% to 57% of the mean size). Their spread doesn't show this error, and how it's shared among the steps is unknown.", "That check is of clean faces. Among spectators only two values were checked, water's binding among O on Ru and CO's barrier to burning among O on Rh (with 0.44 of a layer, against the measured 0.5), and the mean absolute error was 0.18 eV (20% of the mean size) in rev-vdW-DF2, 0.33 (37%) in r²SCAN+rVV10, 0.18 (21%) in optB88-vdW and 0.27 (30%) in RPBE. These are too few for a pass.", "A lower arrangement may exist. A fragment that is no step's reactant has seldom had such a start.", "Of 161 random states and tops on covered faces, a search twice as long from another seed found one lower by over 0.1 eV for 29 (18%), by 1.12 eV at most, and only a higher one for 25. It found one for 1 of the 2 that had none.", "In 14 random cases with no spin in the narrower cells, VASP's r²SCAN+rVV10 gave the saddles' heights over their two ends within 0.008 eV of this program's on average (1.0% of their mean size), and 0.04 eV at worst."], "outcome": "On the lowest proposed path DFT couldn't converge this step's saddle, so the barrier is only an estimate, which may be too high or too low. The top is no stationary point: DFT relaxed it with its reacting coordinates held where PET-MAD's path was highest, and with springs on any other bond within the adsorbate that was about to part. Its distances from the slab were held too, as a first relaxation slid away from that point or was otherwise unsound. ", "top_above_the_reactants_eV": {"clean": {"rev-vdW-DF2": 0.53, "r²SCAN+rVV10": 0.5, "optB88-vdW": 0.52, "RPBE": 0.4}}, "top_above_the_free_molecule_eV": {"clean": {"rev-vdW-DF2": -1.65, "r²SCAN+rVV10": -1.81, "optB88-vdW": -1.71, "RPBE": 0.23}}, "in_rev-vdW-DF2": {"apart": {"Ti(N(CH3)2)2Cl2*": "it lies clear of the slab"}, "at_the_top": {"bonds_to_the_slab_Å": {"Cl20–Al(s)": [2.3, 2.44]}, "own_bonds_Å": {"Ti1–N6": 1.86, "C2–N6": 1.46, "N6–C7": 1.45, "Ti1–N15": 1.86, "C11–N15": 1.45, "Ti1–C16": 2.64, "N15–C16": 1.46, "Ti1–Cl21": 2.25}, "bader_charge_e": -0.39, "bader_charges_e": {"Ti1": 1.76, "C2": 0.31, "N6": -1.12, "C7": 0.35, "C11": 0.35, "N15": -1.11, "C16": 0.3, "Cl20": -0.84, "Cl21": -0.62}, "work_function_eV": {"the_layer_alone": 5.17, "with_it": 4.66}, "moment_of_the_cell_μB": 0.5, "to_the_nearest_spectators_Å": ["H8–Cl(l) 2.91", "H9–Cl(l) 2.93", "H13–Cl(l) 3.01"]}}, "notes": ["Ti(N(CH3)2)2Cl2* is bound differently on the clean face (Ti to 4 Al and 1 Ti; N to 1 Al (×2); Cl to 1 Al (×2)), so the two faces' values are of unlike states.", "The two faces' tops are bound in unlike ways, so their difference includes a change of path.", "In RPBE the reactant lies above the free molecule at this structure, so barriers and rates from that state mean little there."], "doubts": ["Some of these results are doubtful; see the notes after them."], "notes_on_the_results": {"doubts": ["Ti(N(CH3)2)2Cl2*, with the layer, moves an atom of the slab by about 1.59 Å, so it doesn't simply lie on the face as that was cut.", "The top, with the layer, moves an atom of the slab by about 1.57 Å, so it doesn't simply lie on the face as that was cut.", "The layer itself may not last. In rev-vdW-DF2 a structure of it in which one of the slab's atoms left its site lay 0.43 eV lower, and was set aside.", "The clean face's top has a moment in r²SCAN+rVV10 that differs from rev-vdW-DF2's by over 2 μB, so that energy may include the slab's own magnetism."]}, "run_times": ["a search for a fragment's layers with the learned potential PET-MAD (108 atoms): 3,457 s on 16 vCPUs (AMD EPYC).", "anneals by molecular dynamics, and relaxations with a learned potential, and not DFT (96 atoms): 129 s on one shared H100.", "relaxations with a learned potential, and not DFT (96 atoms): 2 s on one shared H100.", "rev-vdW-DF2 relaxation of a slab in our DFT code, 5 runs (96 atoms): 87 to 359 s each on 16 vCPUs (AMD EPYC, Intel Xeon).", "rev-vdW-DF2 single point on a slab in our DFT code, with a search for lower electronic states, 3 runs (96 atoms): 26 to 275 s each on 16 vCPUs (AMD EPYC).", "a search for a fragment's poses with the learned potential PET-MAD (105 atoms): 1,803 s on 16 vCPUs (Intel Xeon).", "a search for a step's saddles with the learned potential PET-MAD, 2 runs (105 to 117 atoms): 518 to 2,842 s each on 16 vCPUs (Intel Xeon).", "a search for a fragment's poses among spectators with the learned potential PET-MAD (117 atoms): 1,025 s on 16 vCPUs (AMD EPYC).", "rev-vdW-DF2 search for a saddle and its ends in our DFT code, with the learned potential PET-MAD choosing the steps (117 atoms): 2,700 s on 16 vCPUs (Intel Xeon).", "r²SCAN+rVV10 single point on a slab in our DFT code, with a search for lower electronic states (96 atoms): 427 s on 16 vCPUs (Intel Xeon).", "optB88-vdW single point on a slab in our DFT code, with a search for lower electronic states (96 atoms): 40 s on 16 vCPUs (AMD EPYC).", "RPBE single point on a slab in our DFT code, with a search for lower electronic states (96 atoms): 112 s on 16 vCPUs (Intel Xeon).", "rev-vdW-DF2 relaxation of a held top in our DFT code, with the learned potential PET-MAD choosing the steps (117 atoms): 173 s on 16 vCPUs (AMD EPYC).", "rev-vdW-DF2 single point on a slab in our DFT code, with a search for lower electronic states (117 atoms): 173 s on 32 vCPUs (AMD EPYC).", "r²SCAN+rVV10 single point on a slab in our DFT code, with a search for lower electronic states (117 atoms): 1,633 s on 32 vCPUs (Intel Xeon).", "optB88-vdW single point on a slab in our DFT code, with a search for lower electronic states (117 atoms): 215 s on 32 vCPUs (Intel Xeon).", "RPBE single point on a slab in our DFT code, with a search for lower electronic states (117 atoms): 174 s on 32 vCPUs (AMD EPYC).", "rev-vdW-DF2 force constants of an adsorbate by finite differences in our DFT code, 4 runs (117 atoms): 1,494 to 1,997 s each on 16 vCPUs (Intel Xeon)."]}